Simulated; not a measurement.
{"material": "amorphous SiO₂/largely crystalline HfO₂ with an oxide layer of 75% P and 25% In", "family": "dipole layers between amorphous silica and largely crystalline hafnia", "design": {"dopant": "P", "codopant": "In", "share": 25}, "added_cations_1e14_per_cm2": {"In": 1.81, "P": 5.44}, "method": "Learned potentials made this structure. NEP89 quenched the two films, and PET-MAD relaxed them, and then, with every mass set to 25 u, melted the middle of the stack at 5000 K, held it at 3200 K for 4.5 ps, cooled it to 1400 K in 9 ps and then to 100 K, and relaxed it. r²SCAN at 500 eV (PAW, Γ point, dipole correction) then relaxed it for up to 12 steps, towards 0.12 eV/Å. Atoms tagged 0 stayed where the potentials put them, and those tagged 2 moved as one body. The undoped stacks' and crystalline oxides' values were calculated beforehand in the DFT code, with the same PAW files. A threshold shift is the vacuum step of a blank, which is the same stack with a layer of HfO₂, less this stack's. In trials with P alone, no chain of bonds joined the silica to the hafnia in 3 of 16 cells. The shift of such a cell is that of two separate faces with the oxide between them, and not of a bonded gate stack.", "check_against_measurements": "This method missed its check: for six elements, differences between mean shifts were 0.32 V off, where 0.25 was allowed and predicting no change gives 0.44. That supports a large change's direction, and not its size. The other quantities are unchecked. No measured shift was compared for In. No measured shift was compared for P.", "limits": "There is no silicon channel, gate metal or fixed charge, and the layer was put at the interface by hand. The potentials have no explicit long-range electrostatics. PET-MAD's energies favour large dipoles more than r²SCAN's do, so it probably exaggerates differences between layers. The slab's free faces can set its gap. The melt's height is fixed by an assumed volume for each oxide, which the added thickness mostly repeats.", "note": "This is one small glass. Its step scatters from glass to glass by 0.6 to 1.2 V, depending on the layer, so only the mean of many is a prediction. A state's shares are as the DFT code divides it among the atoms, and another division would give other shares.", "zero_of_the_shifts": "The blank only adds HfO₂ to HfO₂, which should shift nothing, yet its vacuum step lies 0.26 ± 0.05 V from that of the stack with no layer, for an unknown cause. So the zero of these shifts is unsure by about that much, and those from the blank were mostly more negative than the measured ones.", "threshold_shift_of_all_cells_V": {"mean": -0.354, "standard_error": 0.098, "cells": 124, "mean_from_the_stack_with_no_layer": -0.081}, "r2SCAN": {"vacuum_step_hafnia_less_silica_eV": -0.24, "slab_gap_eV": 3.238, "highest_filled_state_shares": {"O": 0.96, "Si": 0.0, "Hf": 0.04, "In": 0.0, "P": 0.0}, "lowest_empty_state_shares": {"O": 0.53, "Si": 0.02, "Hf": 0.14, "In": 0.3, "P": 0.02}, "threshold_shift_V": -1.129, "largest_force_left_eV_per_angstrom": 0.096, "dopants": {"In": {"effective_coordination_number": 4.49, "oxygen_bond_angstrom": 2.1, "share_of_its_oxygens_on_Si": 0.12, "share_of_its_oxygens_on_Hf": 0.62}, "P": {"effective_coordination_number": 3.93, "oxygen_bond_angstrom": 1.535, "share_of_its_oxygens_on_Si": 0.22, "share_of_its_oxygens_on_Hf": 0.65}}, "Si_O_Si_bridges": 44, "oxygens_on_one_Si": 8, "O_O_bonds": 0}, "structure_from_the_learned_potentials": {"cell_angstrom": [10.5, 10.5, 30.0], "elements": "O O Si O O O O Si Si O O Si O O O Si O O Si Si Si O O Si O O O Si O O Si Si O O O O O Si Si O O O Si Si O O Si O O Si O O O O O O O O O Si O Si Si O O O O Si Si O O Si Hf O O O Hf Hf O O O Hf O Hf O Hf Hf O O Hf Hf O O O O Hf O O O O Hf Hf O Hf Hf O O O O O O O O O Hf Hf Hf Hf O O O O O Hf O O Hf O O O O Hf O O O Hf Hf O O O Hf O O O O O In O O O O P O P P P O O O O O O O P O O P O In O", "tags": "10001011101011000110110111110011001110110101000100010101111001010000100011221212111121222222212221121212211211221112122212211111111212221122122111111111111111111111111111", "positions_angstrom": [[7.547, 2.839, 12.818], [0.514, 7.755, 8.024], [7.578, 5.099, 6.062], [5.448, 2.96, 7.416], [10.021, 9.855, 10.687], [6.96, 9.418, 5.845], [9.096, 7.588, 11.666], [8.545, 3.949, 13.445], [3.404, 0.134, 9.528], [1.35, 4.02, 5.478], [10.07, 0.71, 14.065], [0.034, 3.964, 6.462], [0.826, 1.716, 10.105], [3.689, 4.126, 13.851], [3.249, 5.728, 5.708], [6.077, 6.374, 8.316], [7.47, 6.648, 5.488], [9.805, 6.064, 9.751], [9.962, 0.884, 10.151], [3.808, 7.034, 6.472], [7.49, 2.287, 11.265], [9.002, 1.802, 11.046], [5.039, 7.69, 5.644], [5.994, 7.28, 14.779], [0.724, 5.748, 11.887], [7.448, 9.228, 10.131], [6.478, 1.099, 10.808], [5.861, 4.505, 10.436], [6.71, 7.757, 7.749], [0.316, 5.029, 7.654], [6.348, 10.367, 9.719], [4.403, 5.212, 12.927], [4.504, 6.445, 7.846], [2.979, 3.756, 7.549], [7.97, 4.58, 14.873], [4.178, 10.107, 16.651], [8.806, 5.096, 12.32], [4.164, 3.02, 8.373], [9.714, 6.115, 11.383], [7.195, 8.257, 14.437], [4.05, 3.232, 5.225], [1.901, 5.932, 9.574], [5.555, 2.891, 5.81], [8.667, 9.087, 11.214], [9.461, 0.794, 8.656], [3.743, 1.508, 8.782], [9.966, 0.881, 7.127], [4.8, 9.828, 9.788], [0.534, 10.145, 6.814], [2.902, 4.169, 5.958], [2.411, 9.718, 8.554], [6.151, 6.014, 9.888], [6.595, 4.036, 5.298], [7.155, 3.547, 10.296], [0.008, 2.388, 6.85], [5.299, 6.346, 13.682], [5.507, 4.492, 11.994], [2.246, 3.632, 11.053], [3.321, 5.889, 11.898], [0.559, 6.25, 8.665], [9.084, 4.483, 5.897], [1.922, 2.052, 11.225], [1.488, 8.949, 7.468], [4.586, 3.901, 9.647], [8.576, 0.774, 6.317], [6.12, 1.372, 5.635], [6.996, 5.216, 7.598], [7.029, 0.372, 6.571], [2.067, 5.279, 11.075], [2.605, 8.134, 6.582], [6.599, 0.377, 8.196], [6.583, 7.89, 6.125], [8.607, 9.666, 14.379], [9.054, 0.537, 19.146], [6.511, 5.548, 24.766], [1.592, 0.3, 22.96], [6.395, 4.003, 20.843], [2.703, 9.047, 23.242], [2.311, 8.961, 15.401], [9.368, 3.799, 22.762], [1.166, 1.097, 18.516], [2.194, 5.92, 17.526], [3.517, 0.05, 19.374], [0.744, 7.428, 20.751], [4.068, 2.05, 24.731], [1.779, 0.323, 20.161], [0.116, 0.297, 24.348], [4.122, 0.301, 22.766], [9.317, 2.05, 24.722], [2.706, 2.05, 23.251], [7.952, 5.548, 23.239], [9.315, 5.553, 24.718], [6.512, 9.043, 24.767], [5.388, 2.554, 19.34], [1.259, 2.048, 24.775], [5.367, 0.295, 24.351], [4.119, 3.797, 22.767], [1.121, 6.836, 16.013], [8.919, 2.156, 16.708], [6.838, 3.796, 22.96], [3.873, 7.148, 20.586], [5.366, 7.295, 24.345], [2.743, 5.572, 21.232], [5.366, 3.796, 24.352], [7.954, 2.047, 23.244], [5.492, 8.198, 20.078], [5.124, 5.321, 19.818], [1.589, 3.798, 22.961], [7.776, 5.43, 21.059], [2.588, 8.676, 21.115], [9.366, 7.297, 22.755], [6.839, 0.297, 22.957], [9.782, 7.184, 19.22], [2.12, 6.96, 19.312], [4.726, 4.131, 18.162], [0.114, 3.798, 24.35], [4.699, 0.896, 18.162], [2.702, 5.55, 23.245], [1.258, 5.551, 24.769], [9.37, 0.302, 22.76], [6.771, 1.146, 17.364], [4.117, 7.296, 22.761], [6.511, 2.044, 24.771], [7.555, 1.684, 19.355], [0.131, 5.476, 20.897], [2.087, 2.131, 21.054], [1.556, 4.005, 20.503], [1.279, 4.281, 16.655], [7.669, 3.74, 19.23], [0.297, 9.329, 20.144], [1.349, 1.906, 12.762], [0.114, 7.298, 24.342], [7.508, 8.6, 18.621], [1.585, 7.298, 22.95], [4.069, 9.046, 24.717], [7.952, 9.047, 23.237], [9.097, 5.244, 19.469], [3.839, 5.237, 16.693], [6.836, 7.297, 22.949], [1.26, 9.045, 24.767], [9.493, 9.193, 18.549], [9.318, 9.049, 24.712], [4.067, 5.551, 24.722], [8.714, 10.111, 16.618], [10.374, 8.597, 14.741], [6.394, 4.084, 16.838], [2.917, 3.517, 15.571], [6.227, 0.012, 19.582], [7.715, 9.044, 21.036], [3.397, 7.778, 17.335], [0.505, 8.954, 17.163], [7.982, 0.979, 16.412], [4.706, 8.195, 15.243], [6.75, 9.058, 19.883], [0.386, 1.948, 13.978], [3.674, 8.747, 16.235], [7.503, 0.846, 14.972], [2.742, 4.326, 18.905], [1.286, 2.092, 15.217], [8.197, 9.877, 12.517], [3.938, 2.462, 17.116], [6.604, 6.362, 15.998], [2.926, 0.772, 10.996], [0.879, 8.322, 15.835], [10.479, 3.765, 19.145], [8.544, 5.381, 17.258], [7.423, 5.06, 16.292], [7.342, 2.186, 21.214], [0.37, 2.577, 17.412], [10.001, 3.24, 13.835]]}, "structure_after_r2SCAN": {"cell_angstrom": [10.5, 10.5, 30.0], "elements": "O O Si O O O O Si Si O O Si O O O Si O O Si Si Si O O Si O O O Si O O Si Si O O O O O Si Si O O O Si Si O O Si O O Si O O O O O O O O O Si O Si Si O O O O Si Si O O Si Hf O O O Hf Hf O O O Hf O Hf O Hf Hf O O Hf Hf O O O O Hf O O O O Hf Hf O Hf Hf O O O O O O O O O Hf Hf Hf Hf O O O O O Hf O O Hf O O O O Hf O O O Hf Hf O O O Hf O O O O O In O O O O P O P P P O O O O O O O P O O P O In O", "tags": "10001011101011000110110111110011001110110101000100010101111001010000100011221212111121222222212221121212211211221112122212211111111212221122122111111111111111111111111111", "positions_angstrom": [[7.476, 2.844, 12.78], [0.514, 7.755, 8.024], [7.578, 5.099, 6.062], [5.448, 2.96, 7.416], [9.99, 9.87, 10.707], [6.96, 9.418, 5.845], [9.08, 7.595, 11.643], [8.43, 3.993, 13.403], [3.393, 0.139, 9.536], [1.35, 4.02, 5.478], [9.868, 0.795, 13.984], [0.034, 3.964, 6.462], [0.813, 1.705, 10.077], [3.594, 4.202, 13.828], [3.249, 5.728, 5.708], [6.077, 6.374, 8.316], [7.47, 6.648, 5.488], [9.789, 6.072, 9.729], [9.942, 0.89, 10.153], [3.808, 7.034, 6.472], [7.46, 2.292, 11.236], [8.979, 1.825, 11.022], [5.039, 7.69, 5.644], [5.767, 7.38, 14.747], [0.669, 5.713, 11.869], [7.434, 9.212, 10.093], [6.459, 1.097, 10.781], [5.834, 4.514, 10.443], [6.71, 7.757, 7.749], [0.316, 5.029, 7.654], [6.334, 10.357, 9.711], [4.339, 5.253, 12.895], [4.504, 6.445, 7.846], [2.979, 3.756, 7.549], [7.794, 4.631, 14.79], [3.997, 10.135, 16.59], [8.712, 5.121, 12.263], [4.164, 3.02, 8.373], [9.669, 6.112, 11.36], [6.895, 8.452, 14.439], [4.05, 3.232, 5.225], [1.886, 5.926, 9.567], [5.555, 2.891, 5.81], [8.633, 9.085, 11.198], [9.461, 0.794, 8.656], [3.743, 1.508, 8.782], [9.966, 0.881, 7.127], [4.785, 9.827, 9.787], [0.534, 10.145, 6.814], [2.902, 4.169, 5.958], [2.411, 9.718, 8.554], [6.137, 6.018, 9.886], [6.595, 4.036, 5.298], [7.124, 3.556, 10.275], [0.008, 2.388, 6.85], [5.211, 6.436, 13.582], [5.457, 4.504, 11.994], [2.212, 3.626, 11.043], [3.277, 5.91, 11.837], [0.559, 6.25, 8.665], [9.084, 4.483, 5.897], [1.879, 2.051, 11.221], [1.488, 8.949, 7.468], [4.567, 3.905, 9.646], [8.576, 0.774, 6.317], [6.12, 1.372, 5.635], [6.996, 5.216, 7.598], [7.029, 0.372, 6.571], [2.021, 5.268, 11.063], [2.605, 8.134, 6.582], [6.599, 0.377, 8.196], [6.583, 7.89, 6.125], [8.376, 9.777, 14.359], [8.755, 0.663, 19.082], [6.226, 5.659, 24.667], [1.307, 0.411, 22.861], [6.08, 4.105, 20.772], [2.418, 9.158, 23.143], [2.046, 9.062, 15.417], [9.084, 3.91, 22.662], [0.867, 1.164, 18.47], [1.907, 5.98, 17.472], [3.221, 0.16, 19.289], [0.41, 7.528, 20.703], [3.784, 2.161, 24.631], [1.497, 0.405, 20.116], [-0.168, 0.408, 24.248], [3.837, 0.412, 22.667], [9.032, 2.161, 24.622], [2.421, 2.161, 23.152], [7.668, 5.659, 23.139], [9.031, 5.664, 24.618], [6.228, 9.154, 24.668], [5.102, 2.65, 19.26], [0.975, 2.159, 24.675], [5.083, 0.406, 24.252], [3.834, 3.908, 22.668], [0.854, 6.925, 15.967], [8.66, 2.273, 16.662], [6.553, 3.907, 22.86], [3.558, 7.257, 20.48], [5.081, 7.406, 24.245], [2.47, 5.668, 21.138], [5.082, 3.907, 24.253], [7.67, 2.158, 23.145], [5.189, 8.307, 19.986], [4.831, 5.426, 19.72], [1.304, 3.909, 22.862], [7.468, 5.529, 20.981], [2.28, 8.778, 21.011], [9.082, 7.408, 22.656], [6.554, 0.408, 22.858], [9.429, 7.296, 19.187], [1.768, 7.013, 19.241], [4.467, 4.23, 18.077], [-0.171, 3.909, 24.251], [4.418, 0.985, 18.088], [2.418, 5.661, 23.145], [0.974, 5.662, 24.669], [9.086, 0.413, 22.66], [6.493, 1.258, 17.265], [3.832, 7.406, 22.661], [6.227, 2.155, 24.671], [7.265, 1.815, 19.263], [-0.164, 5.574, 20.828], [1.799, 2.235, 20.966], [1.271, 4.112, 20.431], [1.024, 4.351, 16.555], [7.35, 3.867, 19.138], [-0.013, 9.438, 20.092], [1.222, 1.91, 12.717], [-0.171, 7.408, 24.243], [7.178, 8.723, 18.494], [1.301, 7.409, 22.851], [3.784, 9.157, 24.618], [7.668, 9.158, 23.137], [8.803, 5.344, 19.41], [3.579, 5.346, 16.63], [6.552, 7.408, 22.85], [0.976, 9.156, 24.668], [9.179, 9.307, 18.521], [9.033, 9.16, 24.613], [3.782, 5.662, 24.623], [8.458, 10.233, 16.567], [10.116, 8.699, 14.731], [6.141, 4.168, 16.7], [2.694, 3.605, 15.501], [5.929, 0.126, 19.486], [7.43, 9.148, 20.907], [3.127, 7.857, 17.345], [0.215, 9.017, 17.161], [7.726, 1.101, 16.353], [4.382, 8.148, 15.201], [6.441, 9.166, 19.773], [0.24, 1.993, 13.925], [3.421, 8.793, 16.216], [7.288, 0.97, 14.9], [2.479, 4.389, 18.826], [1.125, 2.118, 15.166], [8.094, 9.876, 12.465], [3.688, 2.547, 17.031], [6.45, 6.451, 15.912], [2.9, 0.781, 10.999], [0.615, 8.414, 15.832], [10.206, 3.874, 19.069], [8.326, 5.411, 17.179], [7.212, 5.116, 16.201], [7.051, 2.299, 21.121], [0.122, 2.671, 17.371], [9.902, 3.313, 13.774]]}, "run_times": ["melt and quench of 2 cells with the learned potential PET-MAD, 64 runs (170 atoms): 2,141 to 4,055 s each on 4 vCPUs (AMD EPYC, Intel Xeon).", "r²SCAN relaxation, 128 runs (170 atoms): 120 to 1,456 s each on 16 vCPUs (AMD EPYC, Intel Xeon).", "HSE06 single point, 4 runs (170 atoms): 403 to 1,291 s each on 16 vCPUs (AMD EPYC, Intel Xeon)."]}